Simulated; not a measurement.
{"formula": "MgBr2", "space_group": "P-3m1", "property": "infrared spectrum", "method": {"name": "r²SCAN+rVV10, from the harmonic vibrations at Γ and the Born charges, with the response to a field in r²SCAN", "program": "dft", "known_error": "In our tests of r²SCAN on 200 measured infrared and Raman lines of 41 crystals, half of the frequencies were within 1.6% and nine in ten within 7%, soft ones worst, but no intensity was compared with a measurement."}, "notes": ["By symmetry, the optical modes are A1g + Eg, seen in Raman spectra alone; and A2u + Eu, seen in infrared spectra alone.", "Only a few kinds of bond are examined in naming a mode's motion, so it may also stretch others.", "The lines are at their harmonic, transverse frequencies. Stability away from Γ wasn't calculated. Intensities are areas, averaged over directions and for a mole of the formula as it's written. A relative one has the largest as 100, and is null where symmetry forbids the line. Brackets give the direction of the field that is absorbed. Only the main shares of the kinetic energy are given.", "The remaining notes are on the crystal's structure and ground state.", "The gap of a halide in r²SCAN+rVV10 is typically 25 to 35% too narrow, by our tests."], "structure": {"cell": {"a": 3.828, "c": 6.262}, "sites": [["Mg", "1a", 0, 0, 0], ["Br", "2d", "1/3", "2/3", 0.2395]], "relaxed_in": "r²SCAN+rVV10", "starting_structure": "a calculated one from the Materials Project"}, "values": {"infrared_active_lines": 2, "strongest_line_cm-1": 208, "its_intensity_km_per_mol": 503, "total_intensity_km_per_mol": 616, "highest_polar_longitudinal_frequency_cm-1": 340, "lines": [{"frequency_cm-1": 97, "symmetry": "Eg", "relative_intensity": null, "raman_active": true, "kinetic_energy": "Br 100%"}, {"frequency_cm-1": 153, "symmetry": "A1g", "relative_intensity": null, "raman_active": true, "kinetic_energy": "Br 100%"}, {"frequency_cm-1": 208, "symmetry": "Eu (⊥ c)", "relative_intensity": 100, "raman_active": false, "kinetic_energy": "Mg 87%", "motion": "stretches Mg–Br"}, {"frequency_cm-1": 304, "symmetry": "A2u (∥ c)", "relative_intensity": 22, "raman_active": false, "kinetic_energy": "Mg 87%", "motion": "stretches Mg–Br"}]}, "ground_state": {"method": "r²SCAN+rVV10", "program": "dft", "energy_above_hull_meV_per_atom": 0, "magnetic_order": "none"}, "notes_on_the_results": {"notes": ["The Born charges, as means over directions and each element's atoms, are 2.08 for Mg and −1.04 for Br. A line's dipole needn't follow from the mean Born charges, since their principal values run from 1.56 to 2.33 for Mg."]}, "run_times": {"this_property": ["r²SCAN+rVV10 finite-difference Γ-point phonons with their ground state (3 atoms, 144 k-points): 14 s on 4 vCPUs (AMD EPYC).", "r²SCAN DFPT permittivity and Born charges with their ground state (3 atoms, 144 k-points, further k-points of its own for the field's response): 11 s on 4 vCPUs (AMD EPYC).", "Together these used 1.7 vCPU-minutes."]}}